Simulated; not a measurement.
{"formula": "Ni2IrTe6", "space_group": "P-31m", "property": "electric field gradients and quadrupole couplings", "method": {"name": "r²SCAN+rVV10", "program": "our DFT code", "known_error": "These runs use's own PAW data, which differ from the ground state's."}, "notes": ["The gradients are for atoms at rest. Vzz is the tensor's principal value of largest size. A coupling is the size of eQVzz/h, for the isotope's tabulated quadrupole moment Q (Stone, IAEA, INDC(NDS)-0833, 2021).", "Spin–orbit coupling is left out, which can move the gradients at and beside Ir and Te. In our tests it moved some heavy elements' by next to nothing, and Bi's in Bi₂Se₃ by over half."], "caution": "Some of these results are doubtful; see the notes after them.", "structure": {"cell": {"a": 6.76, "c": 5.331}, "sites": [["Ni", "2c", "1/3", "2/3", 0], ["Ir", "1a", 0, 0, 0], ["Te", "6k", 0.3402, 0, 0.2436]], "relaxed_in": "r²SCAN+rVV10", "starting_structure": "a guess, made by putting other elements into another crystal's structure, and relaxing or resizing it with learned potentials"}, "values": {"sites": {"Ni": {"Vzz_1e21_V_per_m2": 1.42, "asymmetry": 0.0, "isotope": "61Ni", "quadrupole_coupling_size_MHz": 5.54, "highest_NQR_line_MHz": 2.77}, "Ir": {"Vzz_1e21_V_per_m2": 8.75, "asymmetry": 0.0, "Vzz_axis": "along c", "isotope": "191Ir", "quadrupole_coupling_size_MHz": 173, "highest_NQR_line_MHz": 86.3}, "Te": {"Vzz_1e21_V_per_m2": 11.8, "asymmetry": 0.23}}}, "ground_state": {"method": "r²SCAN+rVV10", "program": "our DFT code", "energy_above_hull_meV_per_atom": 2, "magnetic_order": "none"}, "notes_on_the_results": {"notes": ["By Löwdin's projections in our DFT code, Ir's d orbitals hold 8.15 electrons, and dxy + dx²−y² − (dxz + dyz)/2 − dz² is −0.03, with z along the axis of Vzz. These counts move charge from anions to cations, so they compare only between sites with like neighbours, and to about 0.03 electron. A positive imbalance makes Vzz more positive, but uneven p orbitals, which aren't counted, often outweigh it.", "The gradient at Ir is less sure than the known error says.", "The gradient at Ni is less sure than the known error says. In our repeats of gradients over 0.3 × 10²¹ V/m² that passed our other checks, our DFT code's and VASP's sizes differed by over a quarter at 17 of 48 sites of Ni, against 4% of the sites of most other elements.", "At Ni and Te, a coarser mesh of k-points may change the gradient by up to a quarter, or by 0.04 × 10²¹ V/m² where it is small."]}, "run_times": {"this_property": ["Our DFT code, r²SCAN+rVV10 single point with electric field gradients (9 atoms, 2,304 k-points): 78 s on 4 vCPUs (Intel Xeon).", "Our DFT code, r²SCAN+rVV10 single point with electric field gradients on a coarser k-mesh as a check (9 atoms, 1,200 k-points): 64 s on 4 vCPUs (Intel Xeon).", "Our DFT code, r²SCAN+rVV10 single point (9 atoms, 640 k-points): 13 s on 16 vCPUs (AMD EPYC).", "Together these used 13 vCPU-minutes."]}}